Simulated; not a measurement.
{"formula": "Li2BeSiO4", "space_group": "Pc", "property": "Seebeck coefficient against doping and temperature", "of": {"carriers": "electrons"}, "method": {"name": "Boltzmann equation at a constant relaxation time, on HSE06's bands with spin–orbit coupling, as our own script fitted them to its levels and r²SCAN's", "program": "The DFT code and BoltzTraP2 26.3.1", "known_error": "In our only tests with gaps over 1 eV in r²SCAN, on three oxides and TiCoSb, whose gaps reach 2.2 eV, it fell short of all 14 measured coefficients, typically by a third."}, "notes": ["BoltzTraP2 interpolated the bands from 243 k-points that symmetry leaves distinct, and misses further points near the edges by about 1 meV.", "Each mass is that of one parabolic band with as many electrons and the same conductivity or Seebeck coefficient.", "The values without an axis are for grains of all orientations side by side. In so low a symmetry the axes are the conductivity's principal ones, which are found anew at each doping and temperature.", "While one sign of carrier conducts, the coefficient depends on how the relaxation time changes with energy, and not on its length. The second set of values has scattering in proportion to the density of states, which in doped crystals missed measurements by more, nearly always falling short, and sometimes had the wrong sign.", "The highest power factor is sought among the dopings of 10¹⁷ to 10²¹ per cm³ that give the coefficient the carriers' own sign, and leave the Fermi level within 0.5 eV of the gap.", "Doping only moves the Fermi level in the static crystal's bands, which is crude at 10²¹ per cm³. Phonon drag and polarons are left out, and whether the crystal can be so doped or so heated isn't calculated.", "The remaining notes are on the crystal's structure and ground state.", "The gap in r²SCAN is typically 20 to 30% too narrow, by our tests."], "caution": "Some of these results are doubtful; see the notes after them.", "values": {"net_doping_per_cm3": [1e+18, 1e+19, 1e+20, 1e+21], "seebeck_coefficient_microvolt_per_K": {"300 K": [-419, -227, -76, null], "600 K": [-509, -313, -136, null], "900 K": [-563, -366, -179, null]}, "seebeck_coefficient_with_scattering_by_density_of_states_microvolt_per_K": {"300 K": [-369, -183, -50, null], "600 K": [-460, -266, -98, null], "900 K": [-513, -316, -135, null]}, "seebeck_coefficient_by_axis_microvolt_per_K": {"best conducting": {"300 K": [-419, -227, -76, null], "600 K": [-509, -313, -136, null], "900 K": [-563, -366, -180, null]}, "second": {"300 K": [-419, -227, -76, null], "600 K": [-509, -313, -135, null], "900 K": [-562, -365, -179, null]}, "third": {"300 K": [-419, -227, -76, null], "600 K": [-510, -313, -136, null], "900 K": [-563, -366, -180, null]}}, "conductivity_over_relaxation_time_1e18_per_ohm_m_s": {"300 K": [0.049, 0.49, 4.8, null], "600 K": [0.048, 0.48, 4.7, null], "900 K": [0.047, 0.47, 4.6, null]}, "conductivity_over_relaxation_time_by_axis_1e18_per_ohm_m_s": {"best conducting": {"300 K": [0.05, 0.5, 4.8, null], "600 K": [0.049, 0.49, 4.8, null], "900 K": [0.048, 0.47, 4.7, null]}, "second": {"300 K": [0.049, 0.49, 4.7, null], "600 K": [0.048, 0.48, 4.7, null], "900 K": [0.047, 0.47, 4.5, null]}, "third": {"300 K": [0.049, 0.48, 4.7, null], "600 K": [0.047, 0.47, 4.6, null], "900 K": [0.046, 0.46, 4.5, null]}}, "fermi_level_above_the_conduction_band_bottom_eV": {"300 K": [-0.06, 0.01, 0.13, null], "600 K": [-0.18, -0.05, 0.12, null], "900 K": [-0.31, -0.13, 0.09, null]}, "conductivity_mass_in_electron_masses": {"300 K": [0.57, 0.57, 0.59, null], "600 K": [0.59, 0.59, 0.6, null], "900 K": [0.6, 0.6, 0.62, null]}, "seebeck_mass_in_electron_masses": {"300 K": [0.56, 0.56, 0.57, null], "600 K": [0.57, 0.57, 0.57, null], "900 K": [0.57, 0.57, 0.58, null]}, "highest_power_factor_over_relaxation_time_1e10_W_per_m_K2_s": {"300 K": 3.1, "600 K": 8.6, "900 K": 15}, "doping_at_that_power_factor_per_cm3": {"300 K": 4e+19, "600 K": 1e+20, "900 K": 2e+20}, "seebeck_coefficient_at_that_power_factor_microvolt_per_K": {"300 K": -129, "600 K": -136, "900 K": -137}, "gap_of_these_bands_eV": 8.04}, "structure": {"cell": {"a": 4.691, "b": 4.933, "c": 7.675, "beta": 127.68}, "sites": [["Li", "2a", 0, 0.1649, 0], ["Li", "2a", 0.2525, 0.3243, 0.7523], ["Be", "2a", 0.5118, 0.1792, 0.5012], ["Si", "2a", 0.7609, 0.3209, 0.2501], ["O", "2a", 0.1371, 0.3006, 0.2805], ["O", "2a", 0.4536, 0.1423, 0.0341], ["O", "2a", 0.6398, 0.361, 0.7197], ["O", "2a", 0.8272, 0.1995, 0.4697]], "relaxed_in": "r²SCAN", "starting_structure": "a calculated one from the Materials Project"}, "ground_state": {"method": "r²SCAN", "program": "dft", "energy_above_hull_meV_per_atom": 0, "magnetic_order": "none"}, "notes_on_the_results": {"notes": ["The bands are r²SCAN's, corrected by a fit to HSE06's own levels at 60 k-points. Near the edges the fit misses a point that is left out of it by about 1 meV, on average.", "The bands have a gap of 8.04 eV, against a gap of 6.92 eV in r²SCAN with spin–orbit coupling.", "Within 0.3 eV of their bottom, the conduction bands have minima at Γ (one valley).", "A null Seebeck coefficient at one doping is where the Fermi level would lie over 0.5 eV beyond the gap, which wasn't calculated."]}, "run_times": {"this_property": ["r²SCAN+SOC single point with band energies, 5 runs (16 atoms, 72 k-points): from 10 s (bands at 14 k-points) to 25 s (bands at 86 k-points) on 16 vCPUs (AMD EPYC), summing to 81 s.", "Gaussian-process model of a hybrid's correction to the bands, 3 runs: 2 to 4 s each on 4 vCPUs (AMD EPYC), summing to 9 s.", "HSE06+SOC single point with band energies, 2 runs (16 atoms, 36 k-points, light settings): 78 s (bands at 26 k-points) and 82 s (bands at 20 k-points) on 16 vCPUs (AMD EPYC).", "BoltzTraP2, band interpolation and Boltzmann transport (16 atoms, 20 bands, 243 irreducible k-points): 11 s on 4 vCPUs (AMD EPYC).", "BoltzTraP2, band interpolation and search for valleys (16 atoms, 20 bands, 243 irreducible k-points): 5 s on 4 vCPUs (AMD EPYC).", "Together these used 66 vCPU-minutes."]}}